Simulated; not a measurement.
{"formula": "K2NaLiO2", "space_group": "Ibam", "property": "effective masses", "method": {"name": "r²SCAN without spin–orbit coupling or phonons, as the bare bands' conductivity masses, averaged over each edge's carriers at 300 K", "program": "The DFT code and BoltzTraP2 26.3.1", "known_error": "We have no test on bands as narrow as its holes', whose masses depend strongly on the functional, and whose real carriers often hop as small polarons, while in our tests the electrons' masses of 12 semiconductors were 8% off HSE06's."}, "notes": ["A carrier's mass is the harmonic mean over directions.", "The distance to the next band is the least at one k-point, among the states within 0.1 eV of the edge.", "Coordinates of k are in the reciprocal axes of the conventional cell.", "The remaining notes are on the crystal's structure and ground state.", "The gap in r²SCAN is typically 20 to 30% too narrow, by our tests."], "structure": {"cell": {"a": 5.483, "b": 12.019, "c": 5.309}, "sites": [["K", "8j", 0.2264, 0.3233, 0], ["Na", "4a", 0, 0, 0.25], ["Li", "4b", 0.5, 0, 0.25], ["O", "8j", 0.2202, 0.5926, 0]], "relaxed_in": "r²SCAN", "starting_structure": "a calculated one from the Alexandria database"}, "values": {"electron_mass_mₑ": 0.45, "electron_masses_by_direction_mₑ": {"along a": 0.42, "along b": 0.46, "along c": 0.48}, "electron_density_of_states_mass_mₑ": 0.45, "effective_density_of_conduction_states_at_300_K_per_cm3": 7.5e+18, "conduction_bottom_at": "Γ", "distance_to_the_next_conduction_band_eV": 1.01, "hole_mass_mₑ": 4.0, "hole_masses_by_direction_mₑ": {"along c": 2.6, "along a": 3.8, "along b": 11}, "hole_density_of_states_mass_mₑ": 5.3, "effective_density_of_valence_states_at_300_K_per_cm3": 3.1e+20, "valence_top_at": "zone-boundary point k = (0, 1, 0)", "distance_to_the_next_valence_band_eV": 0.0}, "ground_state": {"method": "r²SCAN", "program": "dft", "energy_above_hull_meV_per_atom": 32, "magnetic_order": "none"}, "run_times": {"this_property": ["r²SCAN single point with band energies, 2 runs (12 atoms, 72 k-points): 10 s (bands at 4 k-points) and 21 s (bands at 65 k-points) on 4 vCPUs (Intel Xeon).", "r²SCAN single point with band energies, 4 runs (12 atoms, 72 k-points): from 6 s (bands at 296 k-points) to 9 s (bands at 320 k-points) on 16 vCPUs, summing to 29 s.", "BoltzTraP2, band interpolation and Boltzmann transport (12 atoms, 8 bands, 584 irreducible k-points): 33 s on 4 vCPUs (AMD EPYC).", "Together these used 12 vCPU-minutes."]}}